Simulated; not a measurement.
{"pair": "Na–Ge", "atomic_numbers": [11, 32], "series": ["Short-range repulsion between Na and another atom", "Short-range repulsion between Ge and another atom"], "about": "The energy of two neutral atoms as they're pushed together, over that of the separate atoms in the same method. It sets how an ion scatters and slows in plasma etching, sputtering and implantation. Each value is that of the lowest electronic state found with the nuclei at rest. A real collision can be too fast to stay in that state, and can eject electrons, and in a solid the neighbours change the last few eV.", "method": "All-electron calculations in PySCF, spin-unrestricted, with scalar relativity (spin-free X2C), Gaussian nuclei, density fitting and no spin–orbit coupling. The basis is Dyall's uncontracted all-electron triple-zeta one, to which we added even-tempered diffuse functions, and d and f functions in its gaps. It has no counterpoise correction. Of the functionals, r²SCAN is the main one, and only ωB97M-V has a term for dispersion.", "search": "At each distance r²SCAN searched the spins and the numbers of filled σ, π, δ and φ orbitals, in the like double-zeta basis, with real orbitals and the symmetry C2v. It moved one electron at a time, tried the neighbouring distances' configurations and orbitals, and tried opposite spins on the two atoms. The other methods ranked up to twelve of its configurations within 2 eV of its lowest, in that basis. Its own lowest few and each of theirs were then run in the triple-zeta basis, where each method gives its lowest. They all start from r²SCAN's orbitals, so they can miss a state that it puts higher or lacks, as where Hartree–Fock would part the two spins further, or slide into another of the same symmetry. No solution's stability was tested, so one may be a saddle point, and too high. For each free atom, up to eight within 2 eV were run in every method. A d-block atom was also run from every high-spin filling of its s and d orbitals, and of their hybrids. Under about 100 eV, Hartree–Fock then made a like search of its own for the pair, and gives the lower of its two results. MP2 and CCSD(T) weren't run on that search's states.", "correlated_methods": "CCSD(T) is unrestricted MP2 in the triple-zeta basis, plus the difference between CCSD(T) and MP2 in the double-zeta one, without its highest empty orbitals. For the pair it's the lowest over the configurations that are lowest in r²SCAN, ωB97M-V or MP2. A run with an amplitude over 0.6 has broken down, and isn't counted, for the pair or for an atom. CCSD(T) also needs the same Hartree–Fock determinant in both bases. So under 100 eV it isn't given where a jump in the difference between their MP2 correlation energies suggests otherwise, as at about 0.2% of points. MP2 and CCSD(T) correlate the outer 31 of the 43 electrons, and are given only at distances where a gap still lies between those and the rest. In MP2 tests of four heavy pairs that freeze shallow shells, that raised the repulsion by up to 4% at 20 to 110 eV, and by up to 16% at a few eV.", "formulas": "ZBL, Kr–C and Molière aren't calculations of this pair. They're the general screened Coulomb formulas that simulators of sputtering and implantation use, with the last two on Firsov's screening length, as in SDTrimSP's manual (Mutzke et al., report IPP 2019-02).", "numerical_checks": "A sample of 89 pairs was searched again, about twice as widely. Atoms with open d shells are the hardest to search, and there is one such atom in 39 of those pairs, and two in 14. Of the sample's 1845 distances, the second search was over 0.05 eV lower at 5 (at worst by 0.08 eV, for Mg–La at 2.2 Å, or 4% of its energy of 2.11 eV), and the first at 4 (at worst by 0.12 eV, for Br–Zr at 2 Å, or 7.1% of its energy of -1.67 eV). At 24 test geometries of 12 pairs, a much finer grid, exact integrals on the same density, and dropping fewer nearly dependent functions each moved r²SCAN's repulsion by at most 0.004 eV, and at most 0.7%.", "lab_check": "This sort of pair hasn't been checked against measurements, which we have only for pairs of noble gases. Pairs of noble gases missed our check against 26 curves of 14 pairs, which were fitted to the scattering of fast beams between 1954 and 1974, and mostly come from one review (Leonas, Sov. Phys. Usp. 15, 266 (1973)). At the middles of those curves, from 0.4 to 78 eV, r²SCAN's closest approach is off by a mean 5.4% (the mark was 5%, the signed mean is +3.7% and the worst 13%), CCSD(T)'s by 5.4% and the ZBL formula's by 9.7%. In its changes between pairs, of a mean 0.61 Å, r²SCAN is off by 21% (the mark was a third), with the right sign in 219 of the 222 over 0.1 Å.", "free_atoms_in_r²SCAN": {"Na": {"spin": 1, "highest_filled_level_eV": -3.11}, "Ge": {"spin": 2, "highest_filled_level_eV": -4.69}}, "energies_eV": [{"distance_Å": 0.15, "r²SCAN": 11672.5, "LDA": 11659.4, "PBE0": 11670.0, "ωB97M-V": 11673.5, "Hartree–Fock": 11675.0, "MP2": 11674.0, "CCSD(T)": 11673.2, "ZBL": 11753.9, "Kr–C": 11830.8, "Molière": 11349.4}, {"distance_Å": 0.2, "r²SCAN": 6739.6, "LDA": 6727.4, "PBE0": 6737.1, "ωB97M-V": 6740.3, "Hartree–Fock": 6741.5, "MP2": 6740.3, "CCSD(T)": 6739.4, "ZBL": 6758.3, "Kr–C": 6859.0, "Molière": 6628.1}, {"distance_Å": 0.25, "r²SCAN": 4295.3, "LDA": 4284.4, "PBE0": 4293.9, "ωB97M-V": 4296.6, "Hartree–Fock": 4300.9, "MP2": 4298.4, "CCSD(T)": 4297.8, "ZBL": 4220.0, "Kr–C": 4336.7, "Molière": 4256.8}, {"distance_Å": 0.3, "r²SCAN": 2814.6, "LDA": 2806.0, "PBE0": 2813.5, "ωB97M-V": 2815.8, "Hartree–Fock": 2818.9, "MP2": 2816.5, "CCSD(T)": 2816.0, "ZBL": 2785.3, "Kr–C": 2900.1, "Molière": 2916.3}, {"distance_Å": 0.35, "r²SCAN": 1907.4, "LDA": 1900.0, "PBE0": 1906.8, "ωB97M-V": 1908.5, "Hartree–Fock": 1912.6, "MP2": 1908.8, "CCSD(T)": 1908.8, "ZBL": 1915.3, "Kr–C": 2017.4, "Molière": 2091.6}, {"distance_Å": 0.4, "r²SCAN": 1333.7, "LDA": 1327.1, "PBE0": 1333.2, "ωB97M-V": 1334.6, "Hartree–Fock": 1338.6, "MP2": 1334.9, "CCSD(T)": 1334.9, "ZBL": 1359.8, "Kr–C": 1445.7, "Molière": 1550.9}, {"distance_Å": 0.45, "r²SCAN": 958.8, "LDA": 953.0, "PBE0": 958.2, "ωB97M-V": 959.5, "Hartree–Fock": 962.4, "MP2": 959.8, "CCSD(T)": 959.7, "ZBL": 990.8, "Kr–C": 1060.6, "Molière": 1178.6}, {"distance_Å": 0.5, "r²SCAN": 706.9, "LDA": 701.8, "PBE0": 706.3, "ωB97M-V": 707.5, "Hartree–Fock": 709.6, "MP2": 707.8, "CCSD(T)": 707.5, "ZBL": 737.4, "Kr–C": 793.3, "Molière": 912.4}, {"distance_Å": 0.6, "r²SCAN": 413.9, "LDA": 409.7, "PBE0": 413.5, "ωB97M-V": 414.6, "Hartree–Fock": 416.8, "MP2": 415.0, "CCSD(T)": 414.7, "ZBL": 429.7, "Kr–C": 465.1, "Molière": 568.8}, {"distance_Å": 0.7, "r²SCAN": 251.8, "LDA": 248.1, "PBE0": 251.8, "ωB97M-V": 252.4, "Hartree–Fock": 255.8, "MP2": 252.4, "CCSD(T)": 252.6, "ZBL": 263.7, "Kr–C": 286.4, "Molière": 367.5}, {"distance_Å": 0.8, "r²SCAN": 150.4, "LDA": 147.7, "PBE0": 150.5, "ωB97M-V": 150.9, "Hartree–Fock": 152.9, "MP2": 150.7, "CCSD(T)": 150.8, "ZBL": 168.1, "Kr–C": 183.2, "Molière": 243.3}, {"distance_Å": 0.9, "r²SCAN": 90.72, "LDA": 88.82, "PBE0": 90.93, "ωB97M-V": 91.18, "Hartree–Fock": 92.4, "MP2": 91.0, "CCSD(T)": 90.97, "ZBL": 110.4, "Kr–C": 120.7, "Molière": 163.8}, {"distance_Å": 1.0, "r²SCAN": 56.35, "LDA": 54.89, "PBE0": 56.61, "ωB97M-V": 56.75, "Hartree–Fock": 57.66, "MP2": 56.59, "CCSD(T)": 56.56, "ZBL": 74.28, "Kr–C": 81.44, "Molière": 111.8}, {"distance_Å": 1.1, "r²SCAN": 36.28, "LDA": 35.1, "PBE0": 36.56, "ωB97M-V": 36.61, "Hartree–Fock": 37.45, "MP2": 36.5, "CCSD(T)": 36.49, "ZBL": 50.96, "Kr–C": 55.96, "Molière": 77.03}, {"distance_Å": 1.2, "r²SCAN": 24.2, "LDA": 23.21, "PBE0": 24.48, "ωB97M-V": 24.48, "Hartree–Fock": 25.33, "MP2": 24.42, "CCSD(T)": 24.43, "ZBL": 35.57, "Kr–C": 39.01, "Molière": 53.55}, {"distance_Å": 1.3, "r²SCAN": 16.6, "LDA": 15.8, "PBE0": 16.9, "ωB97M-V": 16.87, "Hartree–Fock": 17.74, "MP2": 16.83, "CCSD(T)": 16.86, "ZBL": 25.21, "Kr–C": 27.52, "Molière": 37.49}, {"distance_Å": 1.4, "r²SCAN": 11.57, "LDA": 10.92, "PBE0": 11.85, "ωB97M-V": 11.89, "Hartree–Fock": 12.75, "MP2": 11.8, "CCSD(T)": 11.86, "ZBL": 18.11, "Kr–C": 19.6, "Molière": 26.4}, {"distance_Å": 1.5, "r²SCAN": 8.077, "LDA": 7.489, "PBE0": 8.33, "ωB97M-V": 8.472, "Hartree–Fock": 9.267, "MP2": 8.291, "CCSD(T)": 8.365, "ZBL": 13.18, "Kr–C": 14.06, "Molière": 18.69}, {"distance_Å": 1.6, "r²SCAN": 5.535, "LDA": 5.007, "PBE0": 5.762, "ωB97M-V": 5.902, "Hartree–Fock": 6.703, "MP2": 5.727, "CCSD(T)": 5.814, "ZBL": 9.709, "Kr–C": 10.15, "Molière": 13.29}, {"distance_Å": 1.8, "r²SCAN": 2.191, "LDA": 1.786, "PBE0": 2.375, "ωB97M-V": 2.5, "Hartree–Fock": 3.222, "MP2": 2.339, "CCSD(T)": 2.43, "ZBL": 5.438, "Kr–C": 5.375, "Molière": 6.794}, {"distance_Å": 2.0, "r²SCAN": 0.278, "LDA": -0.003, "PBE0": 0.449, "ωB97M-V": 0.562, "Hartree–Fock": 1.16, "MP2": 0.406, "CCSD(T)": 0.487, "ZBL": 3.162, "Kr–C": 2.889, "Molière": 3.517}, {"distance_Å": 2.2, "r²SCAN": -0.764, "LDA": -0.944, "PBE0": -0.591, "ωB97M-V": -0.48, "Hartree–Fock": 0.008, "MP2": -0.634, "CCSD(T)": -0.566, "ZBL": 1.898, "Kr–C": 1.571, "Molière": 1.839}, {"distance_Å": 2.4, "r²SCAN": -1.274, "LDA": -1.384, "PBE0": -1.098, "ωB97M-V": -0.983, "Hartree–Fock": -0.577, "MP2": -1.135, "CCSD(T)": -1.079, "ZBL": 1.17, "Kr–C": 0.862, "Molière": 0.97}], "closest_approach": {"about": "The turning point of a head-on collision with that energy in the centre-of-mass frame, by interpolating each method's energies.", "values": [{"energy_eV": 1, "distance_Å": {"r²SCAN": 1.91, "LDA": 1.873, "PBE0": 1.929, "ωB97M-V": 1.943, "Hartree–Fock": 2.022, "MP2": 1.925, "CCSD(T)": 1.934, "ZBL": 2.467, "Kr–C": 2.35, "Molière": 2.39}, "formulas'_errors_in_%_of_r²SCAN's_distance": {"ZBL": 29.2, "Kr–C": 23.0, "Molière": 25.2}, "of_the_methods_but_Hartree–Fock": {"spread_in_%_of_r²SCAN's_distance": 3.6, "against_ZBL": "all stop the atoms closer together"}}, {"energy_eV": 3, "distance_Å": {"r²SCAN": 1.74, "LDA": 1.71, "PBE0": 1.753, "ωB97M-V": 1.762, "Hartree–Fock": 1.817, "MP2": 1.751, "CCSD(T)": 1.757, "ZBL": 2.02, "Kr–C": 1.988, "Molière": 2.049}, "formulas'_errors_in_%_of_r²SCAN's_distance": {"ZBL": 16.1, "Kr–C": 14.2, "Molière": 17.7}, "of_the_methods_but_Hartree–Fock": {"spread_in_%_of_r²SCAN's_distance": 3.0, "against_ZBL": "all stop the atoms closer together"}}, {"energy_eV": 10, "distance_Å": {"r²SCAN": 1.441, "LDA": 1.424, "PBE0": 1.448, "ωB97M-V": 1.451, "Hartree–Fock": 1.476, "MP2": 1.447, "CCSD(T)": 1.449, "ZBL": 1.59, "Kr–C": 1.605, "Molière": 1.684}, "formulas'_errors_in_%_of_r²SCAN's_distance": {"ZBL": 10.4, "Kr–C": 11.4, "Molière": 16.9}, "of_the_methods_but_Hartree–Fock": {"spread_in_%_of_r²SCAN's_distance": 1.9, "against_ZBL": "all stop the atoms closer together"}}, {"energy_eV": 30, "distance_Å": {"r²SCAN": 1.146, "LDA": 1.137, "PBE0": 1.148, "ωB97M-V": 1.148, "Hartree–Fock": 1.156, "MP2": 1.148, "CCSD(T)": 1.148, "ZBL": 1.249, "Kr–C": 1.275, "Molière": 1.363}, "formulas'_errors_in_%_of_r²SCAN's_distance": {"ZBL": 9.0, "Kr–C": 11.3, "Molière": 19.0}, "of_the_methods_but_Hartree–Fock": {"spread_in_%_of_r²SCAN's_distance": 1.0, "against_ZBL": "all stop the atoms closer together"}}, {"energy_eV": 100, "distance_Å": {"r²SCAN": 0.88, "LDA": 0.876, "PBE0": 0.881, "ωB97M-V": 0.881, "Hartree–Fock": 0.884, "MP2": 0.881, "CCSD(T)": 0.881, "ZBL": 0.925, "Kr–C": 0.947, "Molière": 1.03}, "formulas'_errors_in_%_of_r²SCAN's_distance": {"ZBL": 5.0, "Kr–C": 7.6, "Molière": 17.0}, "of_the_methods_but_Hartree–Fock": {"spread_in_%_of_r²SCAN's_distance": 0.6, "against_ZBL": "all stop the atoms closer together"}}, {"energy_eV": 300, "distance_Å": {"r²SCAN": 0.665, "LDA": 0.662, "PBE0": 0.665, "ωB97M-V": 0.665, "Hartree–Fock": 0.667, "MP2": 0.665, "CCSD(T)": 0.665, "ZBL": 0.673, "Kr–C": 0.69, "Molière": 0.749}, "formulas'_errors_in_%_of_r²SCAN's_distance": {"ZBL": 1.2, "Kr–C": 3.8, "Molière": 12.6}, "of_the_methods_but_Hartree–Fock": {"spread_in_%_of_r²SCAN's_distance": 0.5, "against_ZBL": "all stop the atoms closer together"}}, {"energy_eV": 1000, "distance_Å": {"r²SCAN": 0.4434, "LDA": 0.4425, "PBE0": 0.4433, "ωB97M-V": 0.4435, "Hartree–Fock": 0.444, "MP2": 0.4436, "CCSD(T)": 0.4435, "ZBL": 0.4485, "Kr–C": 0.4599, "Molière": 0.4817}, "formulas'_errors_in_%_of_r²SCAN's_distance": {"ZBL": 1.1, "Kr–C": 3.7, "Molière": 8.7}, "of_the_methods_but_Hartree–Fock": {"spread_in_%_of_r²SCAN's_distance": 0.2, "against_ZBL": "all stop the atoms closer together"}}, {"energy_eV": 3000, "distance_Å": {"r²SCAN": 0.2922, "LDA": 0.2918, "PBE0": 0.2921, "ωB97M-V": 0.2922, "Hartree–Fock": 0.2923, "MP2": 0.2922, "CCSD(T)": 0.2922, "ZBL": 0.2907, "Kr–C": 0.2956, "Molière": 0.296}, "formulas'_errors_in_%_of_r²SCAN's_distance": {"ZBL": -0.5, "Kr–C": 1.2, "Molière": 1.3}, "of_the_methods_but_Hartree–Fock": {"spread_in_%_of_r²SCAN's_distance": 0.2, "against_ZBL": "all stop the atoms farther apart"}}]}, "momentum_transfer_cross_section": {"about": "The classical scattering integral of 1 − cos θ over the impact area, at that energy in the centre-of-mass frame, by our own quadrature. A calculated curve counts only where it's positive, so the pair's attraction is left out. The nuclear stopping is the energy that the moving atom loses to one at rest, integrated over the impact area, and so is that area times half its loss in a head-on collision. It's for the elements' mean masses, and leaves out electronic stopping.", "values": [{"energy_eV": 100, "area_Å²": {"r²SCAN": 2.86, "LDA": 2.83, "PBE0": 2.87, "ωB97M-V": 2.87, "Hartree–Fock": 2.89, "MP2": 2.87, "CCSD(T)": 2.87, "ZBL": 3.25, "Kr–C": 3.41, "Molière": 4.0}, "formulas'_errors_in_%_of_r²SCAN's_area": {"ZBL": 13.5, "Kr–C": 19.2, "Molière": 39.6}, "nuclear_stopping": {"Na on Ge": {"energy_in_the_laboratory_eV": 132, "eV_Å²": {"r²SCAN": 138.0, "ZBL": 156.0}}, "Ge on Na": {"energy_in_the_laboratory_eV": 416, "eV_Å²": {"r²SCAN": 435.0, "ZBL": 494.0}}}}, {"energy_eV": 300, "area_Å²": {"r²SCAN": 1.7, "LDA": 1.69, "PBE0": 1.7, "ωB97M-V": 1.7, "Hartree–Fock": 1.71, "MP2": 1.7, "CCSD(T)": 1.7, "ZBL": 1.79, "Kr–C": 1.88, "Molière": 2.23}, "formulas'_errors_in_%_of_r²SCAN's_area": {"ZBL": 5.0, "Kr–C": 10.5, "Molière": 31.1}, "nuclear_stopping": {"Na on Ge": {"energy_in_the_laboratory_eV": 395, "eV_Å²": {"r²SCAN": 245.0, "ZBL": 258.0}}, "Ge on Na": {"energy_in_the_laboratory_eV": 1248, "eV_Å²": {"r²SCAN": 776.0, "ZBL": 814.0}}}}, {"energy_eV": 1000, "area_Å²": {"r²SCAN": 0.817, "LDA": 0.812, "PBE0": 0.816, "ωB97M-V": 0.817, "Hartree–Fock": 0.819, "MP2": 0.817, "CCSD(T)": 0.817, "ZBL": 0.835, "Kr–C": 0.88, "Molière": 1.0}, "formulas'_errors_in_%_of_r²SCAN's_area": {"ZBL": 2.3, "Kr–C": 7.8, "Molière": 22.9}, "nuclear_stopping": {"Na on Ge": {"energy_in_the_laboratory_eV": 1317, "eV_Å²": {"r²SCAN": 393.0, "ZBL": 402.0}}, "Ge on Na": {"energy_in_the_laboratory_eV": 4159, "eV_Å²": {"r²SCAN": 1240.0, "ZBL": 1270.0}}}}, {"energy_eV": 3000, "area_Å²": {"r²SCAN": 0.372, "LDA": 0.371, "PBE0": 0.372, "ωB97M-V": 0.372, "Hartree–Fock": 0.372, "MP2": 0.372, "CCSD(T)": 0.372, "ZBL": 0.373, "Kr–C": 0.39, "Molière": 0.41}, "formulas'_errors_in_%_of_r²SCAN's_area": {"ZBL": 0.4, "Kr–C": 4.9, "Molière": 10.3}, "nuclear_stopping": {"Na on Ge": {"energy_in_the_laboratory_eV": 3950, "eV_Å²": {"r²SCAN": 536.0, "ZBL": 538.0}}, "Ge on Na": {"energy_in_the_laboratory_eV": 12478, "eV_Å²": {"r²SCAN": 1690.0, "ZBL": 1700.0}}}}]}, "electronic_states": {"about": "In r²SCAN. The screening is the energy as a share of the bare nuclei's repulsion. The spin is the excess of electrons with one spin over those with the other, or 2S. Where S² is well over S(S + 1), the determinant mixes several spin states, and its spin needn't be the true ground state's. Other methods' spins are given where their lowest configuration's differs. A dipole is positive if the second atom's end is. The next configuration's energy is over the lowest's, and is given only where one that was run lies within 1 eV. It has to differ in its numbers of σ, π, δ or φ electrons, or of doubly filled orbitals.", "values": [{"distance_Å": 0.15, "screening": 0.345, "electrons": "19 σ, 20 π, 4 δ", "spin": 1, "S²": 0.75, "highest_filled_level_eV": -3.88, "dipole_D": 0.21, "starts_tried": 9}, {"distance_Å": 0.2, "screening": 0.266, "electrons": "19 σ, 20 π, 4 δ", "spin": 1, "S²": 0.75, "highest_filled_level_eV": -3.76, "dipole_D": -0.22, "starts_tried": 10}, {"distance_Å": 0.25, "screening": 0.212, "electrons": "20 σ, 19 π, 4 δ", "spin": 1, "S²": 0.76, "highest_filled_level_eV": -2.7, "dipole_D": -4.67, "spin_in_other_methods": {"Hartree–Fock": 3}, "next_configuration_eV": 0.61, "starts_tried": 17}, {"distance_Å": 0.3, "screening": 0.167, "electrons": "20 σ, 19 π, 4 δ", "spin": 1, "S²": 0.76, "highest_filled_level_eV": -2.89, "dipole_D": -3.84, "spin_in_other_methods": {"Hartree–Fock": 3}, "next_configuration_eV": 0.76, "starts_tried": 15}, {"distance_Å": 0.35, "screening": 0.132, "electrons": "20 σ, 19 π, 4 δ", "spin": 1, "S²": 0.75, "highest_filled_level_eV": -3.44, "dipole_D": -2.27, "starts_tried": 15}, {"distance_Å": 0.4, "screening": 0.105, "electrons": "20 σ, 19 π, 4 δ", "spin": 1, "S²": 0.75, "highest_filled_level_eV": -4.49, "dipole_D": -0.24, "starts_tried": 9}, {"distance_Å": 0.45, "screening": 0.0851, "electrons": "19 σ, 20 π, 4 δ", "spin": 1, "S²": 0.76, "highest_filled_level_eV": -5.34, "dipole_D": -0.28, "next_configuration_eV": 0.26, "starts_tried": 7}, {"distance_Å": 0.5, "screening": 0.0697, "electrons": "19 σ, 20 π, 4 δ", "spin": 1, "S²": 0.76, "highest_filled_level_eV": -5.94, "dipole_D": 0.41, "starts_tried": 7}, {"distance_Å": 0.6, "screening": 0.049, "electrons": "19 σ, 20 π, 4 δ", "spin": 1, "S²": 0.76, "highest_filled_level_eV": -5.4, "dipole_D": -0.83, "starts_tried": 9}, {"distance_Å": 0.7, "screening": 0.0348, "electrons": "20 σ, 19 π, 4 δ", "spin": 1, "S²": 0.76, "highest_filled_level_eV": -5.0, "dipole_D": -3.7, "spin_in_other_methods": {"Hartree–Fock": 3}, "next_configuration_eV": 0.7, "starts_tried": 12}, {"distance_Å": 0.8, "screening": 0.0237, "electrons": "20 σ, 19 π, 4 δ", "spin": 1, "S²": 0.76, "highest_filled_level_eV": -4.31, "dipole_D": -3.94, "spin_in_other_methods": {"Hartree–Fock": 3}, "next_configuration_eV": 0.36, "starts_tried": 10}, {"distance_Å": 0.9, "screening": 0.0161, "electrons": "20 σ, 19 π, 4 δ", "spin": 1, "S²": 0.76, "highest_filled_level_eV": -4.02, "dipole_D": -4.11, "spin_in_other_methods": {"Hartree–Fock": 3}, "next_configuration_eV": 0.18, "starts_tried": 9}, {"distance_Å": 1.0, "screening": 0.0111, "electrons": "20 σ, 19 π, 4 δ", "spin": 1, "S²": 0.76, "highest_filled_level_eV": -3.84, "dipole_D": -4.31, "spin_in_other_methods": {"Hartree–Fock": 3, "MP2": 3}, "next_configuration_eV": 0.09, "starts_tried": 9}, {"distance_Å": 1.1, "screening": 0.00787, "electrons": "20 σ, 19 π, 4 δ", "spin": 1, "S²": 0.76, "highest_filled_level_eV": -3.72, "dipole_D": -4.48, "spin_in_other_methods": {"Hartree–Fock": 3, "MP2": 3}, "next_configuration_eV": 0.04, "starts_tried": 10}, {"distance_Å": 1.2, "screening": 0.00573, "electrons": "20 σ, 19 π, 4 δ", "spin": 1, "S²": 0.76, "highest_filled_level_eV": -3.61, "dipole_D": -4.6, "spin_in_other_methods": {"Hartree–Fock": 3, "MP2": 3}, "next_configuration_eV": 0.01, "starts_tried": 12}, {"distance_Å": 1.3, "screening": 0.00426, "electrons": "21 σ, 18 π, 4 δ", "spin": 3, "S²": 3.75, "highest_filled_level_eV": -3.9, "dipole_D": -1.18, "spin_in_other_methods": {"LDA": 1, "ωB97M-V": 1}, "next_configuration_eV": 0.05, "starts_tried": 12}, {"distance_Å": 1.4, "screening": 0.0032, "electrons": "21 σ, 18 π, 4 δ", "spin": 3, "S²": 3.75, "highest_filled_level_eV": -3.89, "dipole_D": -1.64, "spin_in_other_methods": {"ωB97M-V": 1}, "next_configuration_eV": 0.15, "starts_tried": 12}, {"distance_Å": 1.5, "screening": 0.00239, "electrons": "21 σ, 18 π, 4 δ", "spin": 3, "S²": 3.75, "highest_filled_level_eV": -3.9, "dipole_D": -2.23, "next_configuration_eV": 0.3, "starts_tried": 13}, {"distance_Å": 1.6, "screening": 0.00175, "electrons": "21 σ, 18 π, 4 δ", "spin": 3, "S²": 3.75, "highest_filled_level_eV": -3.93, "dipole_D": -2.9, "next_configuration_eV": 0.5, "starts_tried": 12}, {"distance_Å": 1.8, "screening": 0.000778, "electrons": "21 σ, 18 π, 4 δ", "spin": 3, "S²": 3.75, "highest_filled_level_eV": -4.03, "dipole_D": -4.14, "next_configuration_eV": 0.96, "starts_tried": 12}, {"distance_Å": 2.0, "screening": 0.00011, "electrons": "21 σ, 18 π, 4 δ", "spin": 3, "S²": 3.75, "highest_filled_level_eV": -4.16, "dipole_D": -5.08, "starts_tried": 12}, {"distance_Å": 2.2, "screening": -0.000331, "electrons": "21 σ, 18 π, 4 δ", "spin": 3, "S²": 3.75, "highest_filled_level_eV": -4.01, "dipole_D": -5.77, "starts_tried": 12}, {"distance_Å": 2.4, "screening": -0.000603, "electrons": "21 σ, 18 π, 4 δ", "spin": 3, "S²": 3.75, "highest_filled_level_eV": -3.82, "dipole_D": -6.35, "next_configuration_eV": 0.9, "starts_tried": 13}]}, "convergence_with_the_basis": [{"distance_Å": 0.3, "r²SCAN_eV": {"double_zeta": 2850.0, "triple_zeta": 2814.6, "quadruple_zeta": 2812.2}, "triple_over_quadruple_in_%": 0.1}, {"distance_Å": 0.7, "r²SCAN_eV": {"double_zeta": 253.6, "triple_zeta": 251.8, "quadruple_zeta": 251.6}, "triple_over_quadruple_in_%": 0.1}, {"distance_Å": 1.1, "r²SCAN_eV": {"double_zeta": 36.46, "triple_zeta": 36.28, "quadruple_zeta": 36.22}, "triple_over_quadruple_in_%": 0.1}, {"distance_Å": 1.8, "r²SCAN_eV": {"double_zeta": 2.191, "triple_zeta": 2.191, "quadruple_zeta": 2.187}, "triple_over_quadruple_in_%": 0.2}], "against_VASP": {"about": "How close VASP's PAW files can come. These are other runs than those above: r²SCAN without spin and with Fermi smearing of 0.3 eV, for the pair and its atoms, so that both codes treat spin and occupations alike. The values are free energies. VASP had its PBE-made files, a cubic box of 11 Å and the stated cutoff. Its error is against PySCF with all electrons, and includes those of its frozen cores, its overlapping spheres, its cutoff and its box, and that of PySCF's basis. The box's reached 3.5% in tests with Cs, at 3 eV. VASP's error is given as a percentage only where the all-electron repulsion is over 3 eV. A null is a run that didn't converge or finish, as VASP's may not where its spheres overlap far.", "values": [{"distance_Å": 0.8, "all_electrons_eV": 150.1, "VASP_eV": {"Na and Ge at 400 eV": 34.46, "Na_pv and Ge_d at 400 eV": 102.9, "Na_sv_GW and Ge_sv_GW at 900 eV": 259.2}, "error_in_%": {"Na and Ge at 400 eV": -77.0, "Na_pv and Ge_d at 400 eV": -31.4, "Na_sv_GW and Ge_sv_GW at 900 eV": 72.7}}, {"distance_Å": 0.9, "all_electrons_eV": 90.46, "VASP_eV": {"Na and Ge at 400 eV": 27.8, "Na_pv and Ge_d at 400 eV": 55.78, "Na_sv_GW and Ge_sv_GW at 900 eV": 143.9}, "error_in_%": {"Na and Ge at 400 eV": -69.3, "Na_pv and Ge_d at 400 eV": -38.3, "Na_sv_GW and Ge_sv_GW at 900 eV": 59.1}}, {"distance_Å": 1.0, "all_electrons_eV": 56.07, "VASP_eV": {"Na and Ge at 400 eV": 22.69, "Na_pv and Ge_d at 400 eV": 32.61, "Na_sv_GW and Ge_sv_GW at 900 eV": 81.5}, "error_in_%": {"Na and Ge at 400 eV": -59.5, "Na_pv and Ge_d at 400 eV": -41.8, "Na_sv_GW and Ge_sv_GW at 900 eV": 45.4}}, {"distance_Å": 1.1, "all_electrons_eV": 35.99, "VASP_eV": {"Na and Ge at 400 eV": 18.52, "Na_pv and Ge_d at 400 eV": 21.79, "Na_sv_GW and Ge_sv_GW at 900 eV": 47.78}, "error_in_%": {"Na and Ge at 400 eV": -48.5, "Na_pv and Ge_d at 400 eV": -39.4, "Na_sv_GW and Ge_sv_GW at 900 eV": 32.8}}, {"distance_Å": 1.2, "all_electrons_eV": 23.9, "VASP_eV": {"Na and Ge at 400 eV": 14.94, "Na_pv and Ge_d at 400 eV": 16.49, "Na_sv_GW and Ge_sv_GW at 900 eV": 29.49}, "error_in_%": {"Na and Ge at 400 eV": -37.5, "Na_pv and Ge_d at 400 eV": -31.0, "Na_sv_GW and Ge_sv_GW at 900 eV": 23.3}}, {"distance_Å": 1.3, "all_electrons_eV": 16.35, "VASP_eV": {"Na and Ge at 400 eV": 11.85, "Na_pv and Ge_d at 400 eV": 13.24, "Na_sv_GW and Ge_sv_GW at 900 eV": 19.15}, "error_in_%": {"Na and Ge at 400 eV": -27.5, "Na_pv and Ge_d at 400 eV": -19.0, "Na_sv_GW and Ge_sv_GW at 900 eV": 17.2}}, {"distance_Å": 1.4, "all_electrons_eV": 11.41, "VASP_eV": {"Na and Ge at 400 eV": 9.206, "Na_pv and Ge_d at 400 eV": 10.61, "Na_sv_GW and Ge_sv_GW at 900 eV": 12.87}, "error_in_%": {"Na and Ge at 400 eV": -19.3, "Na_pv and Ge_d at 400 eV": -7.0, "Na_sv_GW and Ge_sv_GW at 900 eV": 12.8}}, {"distance_Å": 1.5, "all_electrons_eV": 8.045, "VASP_eV": {"Na and Ge at 400 eV": 6.985, "Na_pv and Ge_d at 400 eV": 8.175, "Na_sv_GW and Ge_sv_GW at 900 eV": 8.812}, "error_in_%": {"Na and Ge at 400 eV": -13.2, "Na_pv and Ge_d at 400 eV": 1.6, "Na_sv_GW and Ge_sv_GW at 900 eV": 9.5}}, {"distance_Å": 1.6, "all_electrons_eV": 5.666, "VASP_eV": {"Na and Ge at 400 eV": 5.161, "Na_pv and Ge_d at 400 eV": 5.972, "Na_sv_GW and Ge_sv_GW at 900 eV": 6.088}, "error_in_%": {"Na and Ge at 400 eV": -8.9, "Na_pv and Ge_d at 400 eV": 5.4, "Na_sv_GW and Ge_sv_GW at 900 eV": 7.4}}, {"distance_Å": 1.8, "all_electrons_eV": 2.611, "VASP_eV": {"Na and Ge at 400 eV": 2.492, "Na_pv and Ge_d at 400 eV": 2.715, "Na_sv_GW and Ge_sv_GW at 900 eV": 2.785}}, {"distance_Å": 2.0, "all_electrons_eV": 0.805, "VASP_eV": {"Na and Ge at 400 eV": 0.773, "Na_pv and Ge_d at 400 eV": 0.839, "Na_sv_GW and Ge_sv_GW at 900 eV": 0.91}}]}, "run_times": ["a free atom's levels in PySCF, in r²SCAN and then Hartree–Fock, to choose its frozen core, 2 runs (1 atoms): 3 s each on 16 vCPUs (AMD EPYC).", "all-electron runs of a free atom in PySCF: a search of its configurations in r²SCAN, and then LDA, PBE0, ωB97M-V, Hartree–Fock, MP2 and CCSD(T), 2 runs (1 atoms): 14 to 30 s each on 16 vCPUs (AMD EPYC).", "all-electron runs of the pair at each distance in PySCF: a search of its configurations in r²SCAN, and then LDA, PBE0, ωB97M-V, Hartree–Fock, MP2 and CCSD(T) (2 atoms): 3,134 s on 16 vCPUs (AMD EPYC).", "a search of the pair's configurations, in all-electron Hartree–Fock in PySCF (2 atoms): 350 s on 16 vCPUs (Intel Xeon).", "all-electron r²SCAN single points without spin in PySCF, of the pair and its atoms (2 atoms): 52 s on 16 vCPUs (AMD EPYC)."]}